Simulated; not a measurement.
{"formula": "C20H8CoN6S8", "space_group": "P-1", "property": "effective masses", "method": {"name": "r²SCAN+rVV10 without spin–orbit coupling or phonons, as the bare bands' conductivity masses, averaged over each edge's carriers at 300 K", "program": "The DFT code and BoltzTraP2 26.3.1"}, "notes": ["A carrier's mass is the harmonic mean over directions.", "The distance to the next band is the least at one k-point, among the states within 0.1 eV of the edge.", "A density-of-states mass is that of one band with both spins which would hold as many carriers.", "The moments are held in their order, which a real crystal may have lost at 300 K. Another order, even of nearly the same energy, can halve or double a heavy mass.", "Values are capped at 50 mₑ. A heavier mass is only rough, and the interpolation's noise can make it far too light.", "Coordinates of k are in the reciprocal axes of the conventional cell.", "The remaining notes are on the crystal's structure and ground state.", "Without a U, the gap in r²SCAN+rVV10 of a compound with moments on an open d shell can be several times too narrow.", "r²SCAN+rVV10 can choose the wrong magnetic order, or give one to a crystal that really has none."], "caution": "Some of these results are doubtful; see the notes after them.", "structure": {"cell": {"a": 6.892, "b": 7.116, "c": 12.791, "alpha": 78.6, "beta": 79.3, "gamma": 71.86}, "sites": [["Co", "1a", 0, 0, 0], ["C", "2i", 0.0655, 0.3338, 0.648], ["C", "2i", 0.115, 0.8404, 0.6695], ["C", "2i", 0.1223, 0.8773, 0.773], ["C", "2i", 0.1431, 0.3465, 0.739], ["C", "2i", 0.2036, 0.2798, 0.5585], ["C", "2i", 0.3095, 0.8422, 0.8089], ["C", "2i", 0.3573, 0.3029, 0.7391], ["C", "2i", 0.4165, 0.2365, 0.5589], ["C", "2i", 0.4992, 0.759, 0.7483], ["C", "2i", 0.4962, 0.2457, 0.6485], ["N", "2i", 0.116, 0.8072, 0.5842], ["N", "2i", 0.1881, 0.4143, 0.9198], ["N", "2i", 0.3415, 0.3163, 0.2967], ["H", "2i", 0.0988, 0.6285, 0.3528], ["H", "2i", 0.1461, 0.2701, 0.4872], ["H", "2i", 0.3391, 0.7909, 0.3515], ["H", "2i", 0.4786, 0.8044, 0.5124], ["S", "2i", 0.0034, 0.4126, 0.8596], ["S", "2i", 0.1033, 0.0374, 0.1437], ["S", "2i", 0.3196, 0.8885, 0.9345], ["S", "2i", 0.4163, 0.3268, 0.8596]], "relaxed_in": "r²SCAN+rVV10", "starting_structure": "a measured one from the Crystallography Open Database"}, "values": {"electron_mass_mₑ": 12, "electron_masses_by_direction_mₑ": {"at 10° from b": 6.4, "at 14° from [10−1]": 14, "at 25° from [1−11]": 41}, "electron_density_of_states_mass_mₑ": 5.7, "effective_density_of_conduction_states_at_300_K_per_cm3": 3.4e+20, "conduction_bottom_at": "zone-boundary point k = (0.5, 0.5, 0)", "distance_to_the_next_conduction_band_of_its_spin_eV": 0.08, "distance_to_the_conduction_bottom_of_the_other_spin_eV": 0.08, "hole_mass_mₑ": 11, "hole_masses_by_direction_mₑ": {"at 4° from b": 4.8, "at 12° from the normal to the ab plane": 20, "at 19° from the normal to the bc plane": "over 50"}, "hole_density_of_states_mass_mₑ": 6.1, "effective_density_of_valence_states_at_300_K_per_cm3": 3.8e+20, "valence_top_at": "zone-boundary point k = (0, 0.5, 0.5)", "distance_to_the_next_valence_band_of_its_spin_eV": 0.14, "distance_to_the_valence_top_of_the_other_spin_eV": 0.02}, "ground_state": {"method": "r²SCAN+rVV10", "program": "dft", "energy_above_hull_meV_per_atom": 363, "magnetic_order": "ferromagnetic", "kind_of_order_is_decided_in_this_method": false}, "notes_on_the_results": {"notes": ["Holes, whose edge lies at the zone-boundary point k = (0, 0.5, 0.5): 4.78 mₑ at 4° from b, 20.2 at 12° from the normal to the ab plane and 53 at 19° from the normal to the bc plane, with a harmonic mean of 10.8. Their density-of-states mass, that of one band with both spins which would hold as many carriers as all their valleys do, is 6.13 mₑ. At the edge's own wavevector, the next band of its spin lies 0.83 eV lower. Among the states within 0.1 eV of the edge, that vertical distance falls to about 0.14 eV. The other spin's edge lies about 0.02 eV lower.", "The remaining notes are on the crystal's structure and ground state.", "The magnetic order is undecided, since the lowest states are too close to rank with confidence."], "on_the_method": {"known_error": "We have no test on magnets or on crystals of molecules or on bands as narrow as its electrons' and holes', whose masses depend strongly on the functional, and whose real carriers often hop as small polarons."}}, "run_times": {"this_property": ["r²SCAN+rVV10 single point with band energies, 5 runs (43 atoms, 96 k-points, spin-polarised): from 39 s (bands at 2 k-points) to 2.6 min (bands at 320 k-points) on 16 vCPUs, summing to 7.5 min.", "BoltzTraP2, band interpolation and Boltzmann transport (43 atoms, 7 bands, 226 irreducible k-points): 3 s on 4 vCPUs (Intel Xeon).", "Together these used 2.0 vCPU-hours."]}}